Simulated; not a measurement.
{"formula": "BaCaAuSi3", "space_group": "Fmmm", "property": "relaxed structure and formation energy", "method": {"name": "r²SCAN", "program": "our DFT code", "known_error": "On alloys and other crystals with few anions or none in our tests, it missed measured formation enthalpies by 0.05 eV per atom and volumes by 1.5% on average. Its competing phases and elements may have used any of our builds. Put on one zero, their energies agreed within 0.13 meV per atom in nine of ten, but about one magnetic run in fifty ended in another state."}, "notes": ["A learned potential took the relaxation's first steps, and DFT finished it. No distortion of lower symmetry was looked for, except any that an order of spins or orbitals brings, so the crystal may be unstable against one.", "The values with spin–orbit coupling rest on a further run, with no atom moved. All the others leave it out. In our tests on six compounds, our DFT code and VASP differed by 0.01 eV per atom on average in the coupling's effect on the formation energy.", "The hull is built from a list of measured and predicted phases of these elements, in the same method. Most of those were relaxed by a learned potential and then loosely by DFT, which in a few left the potential's cell as it was.", "In our tests the cohesive energies of 22 transition metals missed by 0.4 eV per atom on average, and a compound carries its elements' errors in proportion.", "The states at the Fermi level are averaged over about 0.1 eV.", "A label such as Si1 counts that element's sites, in the structure's order.", "The formation energy is relative to bcc Ba, fcc Ca, fcc Au and diamond Si.", "Our list of phases has no other structure of this formula, so none was compared."], "values": {"formation_energy_eV_per_atom": -0.626, "energy_above_hull_meV_per_atom": 47, "cohesive_energy_eV_per_atom": 4.22, "band_gap_eV": 0.0, "states_at_fermi_level_per_eV_per_atom": 0.18, "unenhanced_sommerfeld_coefficient_mJ_per_K2_per_mol_of_atoms": 0.43, "density_g_per_cm3": 5.3, "volume_Å3_per_atom": 23.97, "magnetic_order": "none", "formation_energy_with_spin_orbit_eV_per_atom": -0.638, "band_gap_with_spin_orbit_eV": 0.0, "states_at_fermi_level_with_spin_orbit_per_eV_per_atom": 0.19, "dimensions_of_bonding": 3, "is_polar": false, "nearest_neighbours_Å": {"Si–Si": 2.32, "Au–Si": 2.44, "Ca–Si": 3.29, "Ba–Si": 3.41}, "neighbours": {"Ba": "8 Si (4 at 3.41 and 4 at 3.43 Å) and 4 Au at 3.41 Å", "Ca": "10 Si (2 at 3.29, 4 at 3.30 and 4 at 3.42 Å) and 2 Au at 3.35 Å", "Au": "3 Si (2 at 2.44 and 1 at 2.61 Å), 2 Ca at 3.35 Å and 4 Ba at 3.41 Å", "Si1": "2 Si at 2.37 Å (120° apart), 1 Au at 2.61 Å, 2 Ca at 3.29 Å and 4 Ba at 3.41 Å", "Si2": "2 Si at 2.32 and 2.37 Å, 1 Au at 2.44 Å, 4 Ca (2 at 3.30 and 2 at 3.42 Å) and 2 Ba at 3.43 Å"}, "lowest_mixture_of_other_formulas": [{"formula": "Ba2AuSi3", "space_group": "Fddd", "share_of_atoms": 0.5, "formation_energy_eV_per_atom": -0.658, "structure_is_by_analogy": true}, {"formula": "Ca2AuSi3", "space_group": "Fmmm", "share_of_atoms": 0.5, "formation_energy_eV_per_atom": -0.688, "structure_is_by_analogy": true}], "energy_above_that_mixture_meV_per_atom": 47}, "structure": {"cell": {"a": 8.377, "b": 9.414, "c": 14.588}, "sites": [["Ba", "8f", 0.25, 0.25, 0.25], ["Ca", "8h", 0, 0.2451, 0], ["Au", "8i", 0, 0, 0.3395], ["Si", "8i", 0, 0, 0.1607], ["Si", "16n", 0.2449, 0, 0.0794]], "relaxed_in": "r²SCAN", "before_relaxation": {"source": "a calculated one from the Open Quantum Materials Database", "space_group": "Fmmm", "cell": {"a": 8.436, "b": 9.403, "c": 14.671}, "sites": [["Ba", "8f", 0.25, 0.25, 0.25], ["Ca", "8h", 0, 0.2444, 0], ["Au", "8i", 0, 0, 0.3405], ["Si", "8i", 0, 0, 0.1604], ["Si", "16n", 0.2437, 0, 0.0791]]}}, "notes_on_the_results": {"notes": ["No moments survive from a start with parallel spins.", "It has no gap, as the valence and conduction bands overlap, by at least 0.63 eV.", "With spin–orbit coupling it has no gap, as the valence and conduction bands overlap by at least 0.63 eV. Without it there is none, as they overlap by at least 0.63 eV. The two overlaps come from different k-points, so a change in them needn't all be the coupling's."]}, "run_times": {"relaxation_and_ground_state": ["The learned potential PET-MAD, first guess at the structure, which DFT may not use (12 atoms): 10 s on 4 vCPUs (AMD EPYC).", "Our DFT code, r²SCAN single point, 3 runs (12 atoms): from 9 s (128 k-points, light settings) to 16 s (32 k-points, spin-polarised) on 4 vCPUs, summing to 39 s.", "Our DFT code, r²SCAN single point (12 atoms, 360 k-points): 12 s on 16 vCPUs (AMD EPYC).", "Our DFT code, r²SCAN relaxation (12 atoms, 147 k-points, 6 steps): 13 s on 16 vCPUs (AMD EPYC).", "Our DFT code, r²SCAN single point with band energies, 2 runs (12 atoms, 189 k-points): 13 s (bands at 137 k-points) and 28 s (bands at 452 k-points) on 16 vCPUs.", "Our DFT code, r²SCAN single point with band energies, 2 runs (12 atoms, 189 k-points): 21 s (bands at 17 k-points) and 30 s (bands at 24 k-points) on 4 vCPUs (Intel Xeon).", "Our DFT code, r²SCAN single point with density of states (12 atoms, 75 k-points, 600-point k-mesh for the density of states): 10 s on 16 vCPUs (Intel Xeon).", "Our DFT code, r²SCAN+SOC single point with density of states (12 atoms, 75 k-points, 600-point k-mesh for the density of states): 34 s on 16 vCPUs (AMD EPYC).", "Our DFT code, r²SCAN+SOC single point with band energies (12 atoms, 75 k-points, bands at 13 k-points): 16 s on 16 vCPUs (Intel Xeon).", "Together these used 40 vCPU-minutes."]}}